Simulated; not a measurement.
{"formula": "Tl2USe2S2", "space_group": "Immm", "property": "orbital make-up of the electronic states", "method": {"name": "r²SCAN+rVV10, with Löwdin's projections of the states", "program": "our DFT code", "known_error": "In our tests on 61 crystals, our DFT code and VASP agreed within 0.05 eV on a centre and 1 point on a share nine times in ten, but another choice of orbitals often changes a share by 10 to 60% of itself, and typically moves a centre by 0.1 eV, or by 0.3 for an early metal's d and 0.7 for a metal's p."}, "notes": ["Our DFT code projects the states on free atoms' orbitals, made orthogonal by Löwdin's method, and our own script averages over energy, so counts and shares are approximate.", "A shell's centre is the mean energy of the middle 80% of its filled states, over all its element's atoms, and its marks are the means around their 10% and 90% points. Its count includes its share of the bonds, so a formally empty shell has one too.", "Energies are from the valence-band top, and states are counted down to −12 eV, or −17 for Tl 6s, Tl 6p, U 6d, Se 4p and S 3p. A shell may have gaps between its marks, so its centre is a mean and needn't be a level. Weight in a distant band can pull a mark far out, and the centre too.", "In reality the 5f states of U are much changed by spin–orbit coupling and by correlation, which are left out, so their figures are only a rough guide.", "The shares of the highest filled and the lowest empty state are means over any states that are degenerate with them. Those within 0.3 eV can differ, since a flatter band nearby can outweigh that state.", "The rest of the states lies in shells that aren't named, such as most elements' outer s, or in no orbital, as between the atoms. Most metals' empty p shells aren't projected on, so their neighbours' counts and shares take in part of that weight.", "The d shell of U is wide enough to take in part of the neighbours' states, so its weight in the filled states can be too high.", "These states are calculated without spin–orbit coupling, which would split Se 4p and Tl 6p, and could mix or swap the make-up of the band edges.", "The remaining notes are on the crystal's structure and ground state.", "The ground state's two gaps alone don't show whether spin–orbit coupling has inverted the bands.", "With spin–orbit coupling a gap in r²SCAN+rVV10 is usually too narrow, unless the bands are inverted, so it needn't be nearer the real one than the gap without."], "caution": "The crystal's structure or ground state is in some doubt; see the notes after the results.", "structure": {"cell": {"a": 4.064, "b": 6.683, "c": 14.257}, "sites": [["Tl", "4i", 0, 0, 0.3442], ["U", "2b", 0, 0.5, 0.5], ["Se", "4j", 0.5, 0, 0.1842], ["S", "4g", 0, 0.2419, 0]], "relaxed_in": "r²SCAN+rVV10", "starting_structure": "a calculated one from the Alexandria database"}, "values": {"filled_shells": {"Tl 6s": {"electrons_per_atom": 1.8, "centre_eV": -4.36, "lower_mark_eV": -5.8, "upper_mark_eV": -0.7}, "Tl 6p": {"electrons_per_atom": 1.0, "centre_eV": null, "lower_mark_eV": null, "upper_mark_eV": -1.0}, "U 6d": {"electrons_per_atom": 2.9, "centre_eV": null, "lower_mark_eV": null, "upper_mark_eV": -1.7}, "U 5f": {"electrons_per_atom": 2.8, "centre_eV": -1.59, "lower_mark_eV": -2.9, "upper_mark_eV": -0.6}, "Se 4p": {"electrons_per_atom": 4.3, "centre_eV": -1.82, "lower_mark_eV": -4.3, "upper_mark_eV": -0.6}, "S 3p": {"electrons_per_atom": 4.2, "centre_eV": -2.71, "lower_mark_eV": -4.3, "upper_mark_eV": -1.1}}, "shares_within_0.3_eV_of_the_valence_band_top_percent": {"Se 4p": 43, "S 3p": 21, "Tl 6s": 14, "U 5f": 13, "Tl 6p": 5, "U 6d": 1, "the rest": 2}, "shares_within_0.3_eV_of_the_conduction_band_bottom_percent": {"U 5f": 92, "S 3p": 2, "Se 4p": 2, "Tl 6p": 1, "Tl 6s": 1, "U 6d": 1, "the rest": 1}, "shares_of_the_highest_filled_state_percent": {"Se 4p": 40, "U 5f": 25, "S 3p": 20, "Tl 6s": 10, "Tl 6p": 3, "the rest": 1}, "shares_of_the_lowest_empty_state_percent": {"U 5f": 92, "Tl 6p": 3, "S 3p": 3, "Tl 6s": 1, "the rest": 1}}, "ground_state": {"method": "r²SCAN+rVV10", "program": "our DFT code", "energy_above_hull_meV_per_atom": 129, "magnetic_order": "none"}, "notes_on_the_results": {"notes": ["Part of Tl 6p lies far down, among the s bands, which pull its lower mark down to −12.2 eV, and can pull its centre too, which comes out at −4.11 eV, so neither is given as a value.", "Part of U 6d lies far down, among the s bands, which pull its lower mark down to −12.5 eV, and can pull its centre too, which comes out at −4.85 eV, so neither is given as a value.", "The remaining notes are on the crystal's structure and ground state.", "In r²SCAN+rVV10, a gap as narrow as this crystal's is often half the real one, or less."]}, "run_times": {"this_property": ["Our DFT code, r²SCAN+rVV10 single point with density of states (7 atoms, 8×8×8 k-mesh, 14×14×14 k-mesh for the density of states): 66 s on 16 vCPUs (Intel Xeon)."]}}